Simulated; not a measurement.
{"material": "amorphous SiO₂/largely crystalline HfO₂ with an oxide layer of Ga, at 10.9×10¹⁴ cations/cm²", "family": "thinner and thicker dipole layers between amorphous silica and largely crystalline hafnia", "design": {"dopant": "Ga", "codopant": null, "share": 50, "cations": 12}, "added_cations_1e14_per_cm2": {"Ga": 10.88}, "method": "Learned potentials made this structure. NEP89 quenched the two films, and PET-MAD relaxed them, and then, with every mass set to 25 u, melted the middle of the stack at 5000 K, held it at 3200 K for 4.5 ps, cooled it to 1400 K in 9 ps and then to 100 K, and relaxed it. r²SCAN at 500 eV (PAW, Γ point, dipole correction) then relaxed it for up to 12 steps, towards 0.12 eV/Å. Atoms tagged 0 stayed where the potentials put them, and those tagged 2 moved as one body. The undoped stacks' and crystalline oxides' values were calculated beforehand in the DFT code, with the same PAW files. A threshold shift is the vacuum step of a blank, which is the same stack with a layer of HfO₂, less this stack's. The blank's layer has as many cations as this one. What HSE06 adds to the blank is taken from a blank with eight. No cell was tested for whether bonds still join the silica to the hafnia.", "check_against_measurements": "At this dose the method failed its check. With La, Al and Y, mean shifts from the blank were 0.37 V off, where predicting no shift gives 0.29, though the three came out in the measured order. From the stack with no layer, which wasn't the check's zero, they were 0.20 V off. The measured values were interpolated or scaled from other doses, and the other elements and quantities are unchecked at this one. No measured shift was compared for Ga.", "limits": "There is no silicon channel, gate metal or fixed charge, and the layer was put at the interface by hand. The potentials have no explicit long-range electrostatics. PET-MAD's energies favour large dipoles more than r²SCAN's do, so it probably exaggerates differences between layers. The slab's free faces can set its gap. The melt's height is fixed by an assumed volume for each oxide, which the added thickness mostly repeats.", "note": "This is one small glass. Its step scatters from glass to glass by 0.6 to 1.2 V, depending on the layer, so only the mean of many is a prediction. A state's shares are as the DFT code divides it among the atoms, and another division would give other shares.", "zero_of_the_shifts": "The blank only adds HfO₂ to HfO₂, which should shift nothing, yet its vacuum step lies 0.41 ± 0.05 V from that of the stack with no layer, for an unknown cause. So the zero of these shifts is unsure by about that much, and those from the blank were mostly more negative than the measured ones.", "threshold_shift_of_all_cells_V": {"mean": 0.132, "standard_error": 0.076, "cells": 128, "mean_from_the_stack_with_no_layer": 0.542}, "r2SCAN": {"vacuum_step_hafnia_less_silica_eV": -2.071, "slab_gap_eV": 3.93, "highest_filled_state_shares": {"O": 0.96, "Si": 0.04, "Hf": 0.0, "Ga": 0.01}, "lowest_empty_state_shares": {"O": 0.55, "Si": 0.03, "Hf": 0.1, "Ga": 0.32}, "threshold_shift_V": 0.414, "largest_force_left_eV_per_angstrom": 0.277, "dopants": {"Ga": {"effective_coordination_number": 4.3, "oxygen_bond_angstrom": 1.887, "share_of_its_oxygens_on_Si": 0.34, "share_of_its_oxygens_on_Hf": 0.66}}, "Si_O_Si_bridges": 39, "oxygens_on_one_Si": 18, "O_O_bonds": 0}, "structure_from_the_learned_potentials": {"cell_angstrom": [10.5, 10.5, 30.0], "elements": "O O O O O O O O Si O Si O O O Si O Si O O Si O Si O O Si Si Si O O O Si O O O Si O Si O O O Si O O O O O O O O Si Si Si Si O Si O O O O Si O O Si O Si O Si O O O Si Si Hf O O Hf Hf O O O O Hf O O O O O Hf O Hf O O O O Hf O O Hf O Hf O Hf O O O O O O Hf O O O O Hf Hf Hf O Hf O O Hf O O O Hf O Hf O O O Hf Hf O O Hf O Hf O O O Hf O Hf O O Ga O Ga O Ga Ga Ga Ga Ga O Ga O O O O O Ga O O O Ga Ga O O O O O O Ga", "tags": "001010101101101100101000000111100101010101101000101000101111001110101011212122221212212111121121211212122211222212112122112122122122112111121211111111111111111111111111111111", "positions_angstrom": [[5.346, 7.885, 5.75], [6.791, 5.822, 6.151], [5.419, 0.329, 11.352], [0.037, 2.566, 6.966], [8.171, 3.952, 13.008], [3.437, 4.273, 8.385], [0.776, 5.798, 11.891], [1.665, 0.792, 5.998], [3.431, 7.708, 11.418], [6.765, 2.08, 9.84], [1.586, 2.216, 6.76], [7.464, 4.686, 10.463], [0.497, 10.3, 11.097], [2.336, 8.826, 7.496], [8.092, 1.209, 9.592], [1.8, 3.498, 10.193], [7.77, 0.373, 6.599], [4.191, 5.452, 6.126], [8.432, 2.709, 15.952], [1.474, 7.513, 7.973], [3.478, 5.387, 14.871], [8.383, 5.905, 6.42], [7.542, 0.557, 8.194], [5.347, 9.317, 7.946], [9.937, 8.491, 6.21], [5.214, 8.133, 9.061], [2.143, 9.734, 6.135], [3.203, 9.826, 16.0], [5.919, 5.318, 12.733], [3.794, 8.016, 9.859], [9.986, 1.065, 11.132], [5.153, 6.782, 8.146], [8.458, 3.424, 8.285], [1.967, 1.078, 14.287], [2.932, 2.97, 9.2], [7.03, 9.179, 12.76], [5.375, 6.476, 6.549], [8.407, 0.458, 11.067], [8.534, 5.994, 8.045], [2.035, 8.357, 11.849], [9.028, 3.075, 6.787], [1.924, 1.508, 16.888], [9.9, 5.231, 9.871], [8.937, 9.77, 6.3], [3.462, 6.075, 11.743], [9.098, 7.178, 5.673], [3.725, 9.862, 5.694], [1.899, 6.135, 7.193], [9.687, 1.727, 9.632], [8.52, 4.809, 9.156], [6.917, 4.25, 12.016], [2.922, 4.879, 6.954], [5.168, 9.394, 6.318], [10.449, 7.977, 7.664], [5.869, 9.288, 11.647], [0.84, 8.941, 5.431], [6.281, 8.523, 10.235], [0.008, 2.066, 12.283], [0.04, 8.978, 13.391], [1.969, 0.384, 15.709], [6.382, 10.398, 5.885], [2.355, 1.893, 8.146], [0.5, 8.873, 11.845], [4.152, 2.279, 10.037], [5.512, 1.872, 10.821], [8.192, 1.866, 6.091], [7.252, 8.716, 14.287], [2.261, 3.598, 6.162], [1.379, 6.977, 9.514], [8.988, 4.465, 5.936], [0.185, 6.461, 10.548], [8.649, 2.202, 17.434], [3.94, 2.433, 24.144], [1.6, 0.639, 20.772], [2.651, 4.186, 24.514], [8.001, 6.237, 16.897], [1.274, 4.185, 23.044], [0.152, 9.435, 22.747], [7.932, 5.928, 22.553], [7.926, 9.43, 22.553], [4.037, 4.156, 20.475], [3.936, 9.433, 24.144], [8.987, 0.609, 17.556], [5.405, 5.934, 22.746], [5.091, 7.683, 24.565], [6.767, 4.108, 20.839], [2.678, 9.433, 22.561], [5.583, 4.16, 19.068], [9.349, 4.063, 20.514], [0.407, 4.279, 19.14], [8.666, 8.098, 17.024], [7.896, 7.682, 24.505], [6.885, 0.728, 20.797], [7.284, 5.554, 18.702], [1.274, 7.686, 23.046], [6.851, 7.528, 20.868], [2.646, 0.683, 24.516], [2.999, 9.404, 20.456], [1.556, 7.747, 20.964], [3.942, 5.933, 24.142], [9.865, 6.022, 18.876], [6.525, 4.185, 23.039], [4.226, 4.121, 17.377], [10.337, 7.686, 24.569], [5.092, 4.184, 24.566], [2.648, 7.686, 24.517], [3.979, 7.54, 16.813], [1.466, 4.654, 20.764], [9.185, 9.433, 24.137], [2.682, 5.937, 22.56], [0.154, 2.436, 22.748], [5.401, 9.436, 22.749], [4.053, 7.707, 21.012], [9.187, 2.434, 24.137], [8.488, 9.462, 20.492], [0.513, 0.63, 18.96], [5.088, 0.685, 24.568], [3.334, 2.221, 20.546], [7.895, 0.686, 24.502], [10.335, 0.684, 24.566], [2.138, 8.222, 17.131], [4.917, 2.136, 19.14], [7.898, 4.187, 24.514], [9.338, 5.225, 15.84], [6.518, 0.685, 23.036], [7.929, 2.442, 22.554], [9.881, 8.498, 15.131], [0.157, 5.936, 22.753], [10.339, 4.183, 24.568], [10.007, 2.614, 18.322], [1.272, 0.685, 23.044], [9.186, 5.932, 24.14], [9.312, 7.579, 20.829], [7.452, 2.673, 18.502], [6.521, 7.685, 23.036], [1.952, 6.896, 18.697], [3.042, 6.051, 20.432], [4.759, 6.099, 19.137], [0.784, 9.775, 16.125], [2.68, 2.431, 22.562], [8.275, 5.87, 20.448], [5.402, 2.436, 22.748], [8.138, 2.401, 20.467], [9.464, 0.869, 20.375], [4.625, 9.212, 19.026], [4.49, 5.763, 16.311], [5.994, 10.492, 17.161], [0.748, 5.228, 15.696], [6.284, 5.796, 16.22], [2.111, 4.701, 11.471], [0.281, 7.556, 19.62], [4.201, 5.05, 13.242], [5.455, 7.719, 19.73], [2.674, 3.116, 17.399], [0.43, 3.808, 14.492], [1.38, 2.569, 13.404], [7.247, 9.386, 18.995], [2.033, 9.693, 18.618], [5.888, 2.941, 11.984], [1.966, 2.612, 19.113], [8.275, 7.44, 14.44], [5.675, 0.319, 19.217], [4.599, 8.456, 12.26], [0.886, 7.109, 15.868], [1.384, 4.464, 17.252], [4.908, 9.224, 16.369], [9.013, 3.792, 14.57], [9.999, 7.847, 11.045], [8.187, 9.819, 15.155], [2.818, 3.668, 12.827], [4.204, 0.458, 20.82], [10.15, 9.276, 19.2], [5.867, 8.502, 15.048], [7.765, 9.776, 17.132]]}, "structure_after_r2SCAN": {"cell_angstrom": [10.5, 10.5, 30.0], "elements": "O O O O O O O O Si O Si O O O Si O Si O O Si O Si O O Si Si Si O O O Si O O O Si O Si O O O Si O O O O O O O O Si Si Si Si O Si O O O O Si O O Si O Si O Si O O O Si Si Hf O O Hf Hf O O O O Hf O O O O O Hf O Hf O O O O Hf O O Hf O Hf O Hf O O O O O O Hf O O O O Hf Hf Hf O Hf O O Hf O O O Hf O Hf O O O Hf Hf O O Hf O Hf O O O Hf O Hf O O Ga O Ga O Ga Ga Ga Ga Ga O Ga O O O O O Ga O O O Ga Ga O O O O O O Ga", "tags": "001010101101101100101000000111100101010101101000101000101111001110101011212122221212212111121121211212122211222212112122112122122122112111121211111111111111111111111111111111", "positions_angstrom": [[5.346, 7.885, 5.75], [6.791, 5.822, 6.151], [5.414, 0.38, 11.34], [0.037, 2.566, 6.966], [8.262, 4.101, 12.813], [3.437, 4.273, 8.385], [0.787, 5.848, 11.872], [1.665, 0.792, 5.998], [3.409, 7.776, 11.353], [6.787, 2.101, 9.853], [1.586, 2.216, 6.76], [7.395, 4.746, 10.371], [0.574, 10.326, 10.741], [2.336, 8.826, 7.496], [8.099, 1.224, 9.565], [1.754, 3.503, 10.146], [7.77, 0.373, 6.599], [4.191, 5.452, 6.126], [8.85, 2.751, 15.522], [1.474, 7.513, 7.973], [3.381, 5.416, 14.644], [8.383, 5.905, 6.42], [7.542, 0.557, 8.194], [5.347, 9.317, 7.946], [9.937, 8.491, 6.21], [5.214, 8.133, 9.061], [2.143, 9.734, 6.135], [3.61, 10.033, 15.662], [5.934, 5.413, 12.633], [3.775, 8.108, 9.812], [10.041, 1.06, 10.984], [5.153, 6.782, 8.146], [8.458, 3.424, 8.285], [2.329, 1.14, 13.876], [2.932, 2.97, 9.2], [6.938, 9.255, 12.775], [5.375, 6.476, 6.549], [8.472, 0.429, 10.998], [8.534, 5.994, 8.045], [2.001, 8.394, 11.762], [9.028, 3.075, 6.787], [2.17, 1.668, 16.463], [9.888, 5.211, 9.9], [8.937, 9.77, 6.3], [3.474, 6.147, 11.608], [9.098, 7.178, 5.673], [3.725, 9.862, 5.694], [1.899, 6.135, 7.193], [9.671, 1.782, 9.551], [8.52, 4.809, 9.156], [6.935, 4.331, 11.932], [2.922, 4.879, 6.954], [5.168, 9.394, 6.318], [10.449, 7.977, 7.664], [5.817, 9.333, 11.626], [0.84, 8.941, 5.431], [6.261, 8.523, 10.256], [0.077, 2.001, 12.169], [-0.013, 9.259, 13.083], [2.34, 0.515, 15.325], [6.382, 10.398, 5.885], [2.355, 1.893, 8.146], [0.499, 8.963, 11.596], [4.156, 2.314, 10.047], [5.523, 1.925, 10.82], [8.192, 1.866, 6.091], [7.509, 8.868, 14.202], [2.261, 3.598, 6.162], [1.392, 6.944, 9.506], [8.988, 4.465, 5.936], [0.164, 6.471, 10.518], [9.015, 2.355, 17.031], [4.381, 2.66, 23.641], [2.029, 0.829, 20.325], [3.092, 4.413, 24.011], [8.127, 6.498, 16.156], [1.716, 4.412, 22.541], [0.594, 9.662, 22.244], [8.373, 6.155, 22.05], [8.368, 9.657, 22.05], [4.489, 4.418, 19.994], [4.378, 9.66, 23.642], [9.327, 0.762, 17.253], [5.847, 6.161, 22.243], [5.532, 7.91, 24.062], [7.192, 4.357, 20.314], [3.12, 9.66, 22.058], [6.026, 4.427, 18.516], [9.758, 4.29, 20.104], [0.784, 4.491, 18.733], [9.098, 8.249, 16.659], [8.338, 7.909, 24.002], [7.306, 0.94, 20.261], [7.706, 5.846, 18.135], [1.715, 7.913, 22.543], [7.227, 7.693, 20.413], [3.087, 0.91, 24.012], [3.382, 9.616, 19.935], [1.988, 7.982, 20.484], [4.384, 6.16, 23.639], [10.323, 6.232, 18.556], [6.967, 4.412, 22.536], [4.448, 4.277, 17.011], [10.778, 7.913, 24.066], [5.534, 4.411, 24.063], [3.09, 7.913, 24.014], [4.191, 7.624, 16.275], [1.937, 4.835, 20.302], [9.626, 9.66, 23.634], [3.124, 6.164, 22.057], [0.596, 2.663, 22.245], [5.842, 9.662, 22.246], [4.511, 7.983, 20.423], [9.628, 2.661, 23.634], [8.869, 9.663, 20.006], [0.894, 0.833, 18.546], [5.53, 0.912, 24.065], [3.773, 2.501, 20.046], [8.336, 0.913, 23.999], [10.777, 0.911, 24.063], [2.458, 8.344, 16.691], [5.329, 2.446, 18.685], [8.339, 4.414, 24.012], [9.629, 5.415, 15.448], [6.96, 0.912, 22.533], [8.37, 2.669, 22.05], [10.216, 8.658, 14.887], [0.599, 6.163, 22.25], [10.781, 4.41, 24.065], [10.336, 2.79, 17.971], [1.713, 0.912, 22.541], [9.628, 6.159, 23.636], [9.698, 7.827, 20.415], [7.823, 2.921, 18.043], [6.962, 7.912, 22.533], [2.341, 7.062, 18.259], [3.502, 6.276, 19.933], [5.183, 6.349, 18.59], [1.149, 9.909, 15.7], [3.122, 2.658, 22.059], [8.661, 6.113, 19.922], [5.844, 2.662, 22.245], [8.594, 2.642, 19.968], [9.873, 1.057, 19.988], [4.965, 9.37, 18.307], [4.636, 5.853, 15.953], [6.426, 10.921, 16.867], [1.2, 5.376, 15.191], [6.416, 5.672, 15.764], [2.128, 4.806, 11.308], [0.668, 7.77, 19.208], [4.219, 5.045, 13.035], [5.95, 7.978, 19.144], [2.927, 3.28, 16.942], [0.702, 3.908, 14.116], [1.552, 2.577, 13.086], [7.539, 9.37, 18.564], [2.388, 9.892, 18.152], [5.913, 3.007, 11.972], [2.336, 2.782, 18.679], [8.471, 7.538, 14.218], [6.05, 0.658, 18.762], [4.545, 8.517, 12.247], [1.206, 7.264, 15.421], [1.641, 4.616, 16.819], [5.222, 9.504, 16.411], [9.317, 3.958, 14.237], [9.975, 7.88, 10.913], [8.515, 10.008, 14.852], [2.978, 3.695, 12.54], [4.642, 0.653, 20.181], [10.536, 9.477, 18.758], [6.477, 8.575, 15.436], [8.099, 9.931, 16.783]]}, "run_times": ["melt and quench of 2 cells with the learned potential PET-MAD, 64 runs (174 atoms): 2,351 to 6,699 s each on 4 vCPUs (AMD EPYC, Intel Xeon).", "r²SCAN relaxation, 128 runs (174 atoms): 99 to 1,350 s each on 16 vCPUs (AMD EPYC, Intel Xeon).", "HSE06 single point, 4 runs (174 atoms): 418 to 975 s each on 16 vCPUs (AMD EPYC, Intel Xeon)."]}